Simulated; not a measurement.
{"series": "O K edges: added H atoms in amorphous In–Ga–Zn oxide (In:Ga:Zn = 2:1:3)", "what_changes": "the site", "about": "These values are gathered from the members' own records, and the series may have further members that aren't given here. A pair of members is compared in the methods that have both. The methods disagree on it if two put it in opposite orders, each by more than any stated margin, and it's otherwise too close to tell if one is within that margin. Signs are counted likewise. A percentage is null where the mean size is within the margin. Agreement between methods doesn't show that they're right.", "quantities": [{"quantity": "the edge of a hydroxyl's O at charge +1, in eV", "methods_and_checks": ["Plane-wave PAW DFT in VASP 6.6.1, with the potentials In_d, Ga_d_GW, Zn, O and H, at 450 eV, in a periodic amorphous cell of about 72 metal atoms, made self-consistent at the one k-point (¼, ¼, ¼). Each run begins with a rough one in PBEsol, which in a charged cell gives a BRMIX warning, as it starts from neutral atoms. Every run is a single point at a structure that r²SCAN relaxed in our DFT code, in a cell that a learned potential had quenched. A defect's structure is a minimum from a search about one site. It needn't be the lowest there, nor its charge the stable one. The cell has one defect for about 100 O, and a uniform background cancels any charge. Its O are matched to the perfect film's by the least movement, which also names any vacant site, and a distance from the defect is from the nearest of that site and its H. The O K edge is the absorption of X-rays by one O's 1s electron, in the dipole approximation, as the mean of three polarisations. The cell is made self-consistent, without spin, with a whole 1s electron or half of one taken from that O and from the cell, in the meta-GGA r²SCAN or LAK. With that density held, the empty levels are found at four special k-points. A line's energy is its level, plus the cost in total energy of the whole hole in the same functional, plus one constant for each method, which puts crystalline ZnO's highest peak at 537.6 eV, the median of seven published spectra, which span 1.1 eV. Lines are Gaussians, 1 eV wide at half height, and there are no vibrations or excitations of a second electron. Everything is for 528 to 548 eV. The edge is where the cross-section first reaches 0.25 Mb, the mean energy is weighted by it, and a peak is a maximum that stands out by 3% of the highest. An initial-state shift is the depth of r²SCAN's 1s level with no hole, less the mean in the perfect cell. For that, the levels of the half of the atoms that lie furthest from the defect are aligned with the perfect cell's. The O is the hydroxyl's, or at a vacancy the one within 4 Å whose level the vacancy changes most, up or down. It's compared with the O at the same site of the perfect film. A film's spectrum would be the mean over all its O. The initial-state shifts aren't corrected for the charged defect's periodic images or background. In, Ga and Zn count as bonded to O within 2.65, 2.35 and 2.5 Å, and to H within 2.45, 2.2 and 2.25, and H to O within 1.3. At three sites in r²SCAN with a whole hole, a 3×3×3 mesh in place of the four k-points changed the cross-section by 1% on average, and moved the edge and peaks by at most 0.1 eV, though a faint peak can come or go. No larger cell was tried, and no second code has repeated a spectrum. Six measured peaks of crystalline β-Ga₂O₃, In₂O₃ and Mg(OH)₂ were compared with our nearest ones. On the scale that we had fixed beforehand, from the highest peaks of ZnO and MgO, r²SCAN's with a whole hole were 1.0 eV off on average, or 30% of the peaks' spacing, which misses our bar of 15%. That matched different peaks of MgO, so after seeing the spectra we set the scale here on ZnO alone. On it the miss is 0.5 eV (15%) with a whole hole in either functional, which is no fresh test. Half a hole does as well on the oxides, but gives no separate first peak in the hydroxide. The heights weren't checked, and we found no measured spectrum of a film like these or of a defect."], "members": [{"member": "cell 1, site 112, O 158 (InGa)", "r²SCAN, whole hole": 533.05, "r²SCAN, half a hole": 532.94, "LAK, whole hole": 533.12}, {"member": "cell 1, site 117, O 119 (In2Zn)", "r²SCAN, whole hole": 533.75, "r²SCAN, half a hole": 533.74, "LAK, whole hole": 533.84}, {"member": "cell 1, site 143, O 99 (Zn3)", "r²SCAN, whole hole": 533.29, "r²SCAN, half a hole": 533.27, "LAK, whole hole": 533.27}, {"member": "cell 1, site 152, O 129 (InGaZn)", "note": "Its form lies over another that a wider search found at its site.", "r²SCAN, whole hole": 533.31, "r²SCAN, half a hole": 533.42, "LAK, whole hole": 533.32}, {"r²SCAN, whole hole": 533.73, "r²SCAN, half a hole": 534.34, "LAK, whole hole": 533.6}, {"member": "cell 2, site 127, O 72 (In2Zn)", "r²SCAN, whole hole": 532.68, "r²SCAN, half a hole": 532.51, "LAK, whole hole": 532.73}, {"member": "cell 2, site 155, O 133 (Zn3)", "r²SCAN, whole hole": 534.15, "r²SCAN, half a hole": 534.29, "LAK, whole hole": 534.18}, {"member": "cell 2, site 161, O 131 (In2Zn)", "note": "Its form leaves a lasting rearrangement of the film.", "r²SCAN, whole hole": 532.92, "r²SCAN, half a hole": 532.81, "LAK, whole hole": 532.97}, {"member": "cell 3, site 121, O 81 (In3)", "r²SCAN, whole hole": 533.03, "r²SCAN, half a hole": 532.96, "LAK, whole hole": 533.09}, {"member": "cell 3, site 135, O 109 (In2Zn)", "note": "Its form lies over another that a wider search found at its site.", "r²SCAN, whole hole": 533.55, "r²SCAN, half a hole": 533.5, "LAK, whole hole": 533.66}, {"r²SCAN, whole hole": 533.54, "r²SCAN, half a hole": 533.68, "LAK, whole hole": 533.58}, {"member": "cell 3, site 74, O 91 (InGaZn)", "r²SCAN, whole hole": 533.45, "r²SCAN, half a hole": 533.58, "LAK, whole hole": 533.42}, {"member": "cell 4, site 109, O 127 (InZn2)", "note": "Its form leaves a lasting rearrangement of the film.", "r²SCAN, whole hole": 533.66, "r²SCAN, half a hole": 533.74, "LAK, whole hole": 533.78}, {"member": "cell 4, site 117, O 118 (Zn3)", "note": "Its form leaves a lasting rearrangement of the film.", "r²SCAN, whole hole": 534.24, "r²SCAN, half a hole": 534.53, "LAK, whole hole": 534.14}, {"member": "cell 4, site 155, O 155 (In2Zn)", "r²SCAN, whole hole": 532.9, "r²SCAN, half a hole": 532.76, "LAK, whole hole": 533.01}, {"member": "cell 4, site 84, O 120 (InZn2)", "note": "Its form leaves a lasting rearrangement of the film.", "r²SCAN, whole hole": 533.21, "r²SCAN, half a hole": 533.31, "LAK, whole hole": 533.29}, {"member": "cell 5, site 106, O 147 (InGaZn)", "note": "Its form lies over another that a wider search found at its site.", "r²SCAN, whole hole": 533.88, "r²SCAN, half a hole": 534.21, "LAK, whole hole": 533.76}, {"member": "cell 5, site 106, from a later search, O 147 (InZn)", "note": "Its form leaves a lasting rearrangement of the film.", "r²SCAN, whole hole": 533.44, "r²SCAN, half a hole": 533.46, "LAK, whole hole": 533.47}, {"member": "cell 5, site 154, O 141 (InGaZn)", "note": "Its form leaves a lasting rearrangement of the film.", "r²SCAN, whole hole": 533.59, "r²SCAN, half a hole": 533.81, "LAK, whole hole": 533.52}, {"member": "cell 5, site 73, O 117 (In2Zn)", "note": "Its form leaves a lasting rearrangement of the film.", "r²SCAN, whole hole": 533.28, "r²SCAN, half a hole": 533.38, "LAK, whole hole": 533.2}, {"member": "cell 5, site 88, O 127 (In2Zn)", "r²SCAN, whole hole": 533.46, "r²SCAN, half a hole": 533.36, "LAK, whole hole": 533.49}, {"member": "cell 6, site 119, O 141 (InZn2)", "r²SCAN, whole hole": 532.82, "r²SCAN, half a hole": 532.64, "LAK, whole hole": 532.93}, {"note": "Its form leaves a lasting rearrangement of the film.", "r²SCAN, whole hole": 533.26, "r²SCAN, half a hole": 533.33, "LAK, whole hole": 533.28}, {"member": "cell 6, site 136, O 74 (In3)", "r²SCAN, whole hole": 533.5, "r²SCAN, half a hole": 533.49, "LAK, whole hole": 533.58}, {"member": "cell 6, site 148, O 84 (In3)", "note": "Its form leaves a lasting rearrangement of the film.", "r²SCAN, whole hole": 533.29, "r²SCAN, half a hole": 533.12, "LAK, whole hole": 533.41}, {"note": "Its form leaves a lasting rearrangement of the film."}, {"member": "cell 7, site 161, O 94 (InZn2)", "note": "Its form leaves a lasting rearrangement of the film.", "r²SCAN, whole hole": 533.48, "r²SCAN, half a hole": 533.46, "LAK, whole hole": 533.53}, {"member": "cell 7, site 72, O 154 (InGaZn)", "r²SCAN, whole hole": 533.56, "r²SCAN, half a hole": 533.6, "LAK, whole hole": 533.63}, {"member": "cell 7, site 80, O 143 (Zn3)", "r²SCAN, whole hole": 533.67, "r²SCAN, half a hole": 533.74, "LAK, whole hole": 533.68}]}, {"quantity": "the mean energy of a hydroxyl's O at charge +1, in eV", "methods_and_checks": ["Plane-wave PAW DFT in VASP 6.6.1, with the potentials In_d, Ga_d_GW, Zn, O and H, at 450 eV, in a periodic amorphous cell of about 72 metal atoms, made self-consistent at the one k-point (¼, ¼, ¼). Each run begins with a rough one in PBEsol, which in a charged cell gives a BRMIX warning, as it starts from neutral atoms. Every run is a single point at a structure that r²SCAN relaxed in our DFT code, in a cell that a learned potential had quenched. A defect's structure is a minimum from a search about one site. It needn't be the lowest there, nor its charge the stable one. The cell has one defect for about 100 O, and a uniform background cancels any charge. Its O are matched to the perfect film's by the least movement, which also names any vacant site, and a distance from the defect is from the nearest of that site and its H. The O K edge is the absorption of X-rays by one O's 1s electron, in the dipole approximation, as the mean of three polarisations. The cell is made self-consistent, without spin, with a whole 1s electron or half of one taken from that O and from the cell, in the meta-GGA r²SCAN or LAK. With that density held, the empty levels are found at four special k-points. A line's energy is its level, plus the cost in total energy of the whole hole in the same functional, plus one constant for each method, which puts crystalline ZnO's highest peak at 537.6 eV, the median of seven published spectra, which span 1.1 eV. Lines are Gaussians, 1 eV wide at half height, and there are no vibrations or excitations of a second electron. Everything is for 528 to 548 eV. The edge is where the cross-section first reaches 0.25 Mb, the mean energy is weighted by it, and a peak is a maximum that stands out by 3% of the highest. An initial-state shift is the depth of r²SCAN's 1s level with no hole, less the mean in the perfect cell. For that, the levels of the half of the atoms that lie furthest from the defect are aligned with the perfect cell's. The O is the hydroxyl's, or at a vacancy the one within 4 Å whose level the vacancy changes most, up or down. It's compared with the O at the same site of the perfect film. A film's spectrum would be the mean over all its O. The initial-state shifts aren't corrected for the charged defect's periodic images or background. In, Ga and Zn count as bonded to O within 2.65, 2.35 and 2.5 Å, and to H within 2.45, 2.2 and 2.25, and H to O within 1.3. At three sites in r²SCAN with a whole hole, a 3×3×3 mesh in place of the four k-points changed the cross-section by 1% on average, and moved the edge and peaks by at most 0.1 eV, though a faint peak can come or go. No larger cell was tried, and no second code has repeated a spectrum. Six measured peaks of crystalline β-Ga₂O₃, In₂O₃ and Mg(OH)₂ were compared with our nearest ones. On the scale that we had fixed beforehand, from the highest peaks of ZnO and MgO, r²SCAN's with a whole hole were 1.0 eV off on average, or 30% of the peaks' spacing, which misses our bar of 15%. That matched different peaks of MgO, so after seeing the spectra we set the scale here on ZnO alone. On it the miss is 0.5 eV (15%) with a whole hole in either functional, which is no fresh test. Half a hole does as well on the oxides, but gives no separate first peak in the hydroxide. The heights weren't checked, and we found no measured spectrum of a film like these or of a defect."], "members": [{"member": "cell 1, site 112, O 158 (InGa)", "r²SCAN, whole hole": 539.19, "r²SCAN, half a hole": 539.84, "LAK, whole hole": 539.24}, {"member": "cell 1, site 117, O 119 (In2Zn)", "r²SCAN, whole hole": 539.0, "r²SCAN, half a hole": 539.69, "LAK, whole hole": 539.01}, {"member": "cell 1, site 143, O 99 (Zn3)", "r²SCAN, whole hole": 539.85, "r²SCAN, half a hole": 540.43, "LAK, whole hole": 539.86}, {"member": "cell 1, site 152, O 129 (InGaZn)", "note": "Its form lies over another that a wider search found at its site.", "r²SCAN, whole hole": 539.58, "r²SCAN, half a hole": 540.24, "LAK, whole hole": 539.59}, {"r²SCAN, whole hole": 539.71, "r²SCAN, half a hole": 540.42, "LAK, whole hole": 539.68}, {"member": "cell 2, site 127, O 72 (In2Zn)", "r²SCAN, whole hole": 539.55, "r²SCAN, half a hole": 540.07, "LAK, whole hole": 539.57}, {"member": "cell 2, site 155, O 133 (Zn3)", "r²SCAN, whole hole": 539.4, "r²SCAN, half a hole": 540.14, "LAK, whole hole": 539.36}, {"member": "cell 2, site 161, O 131 (In2Zn)", "note": "Its form leaves a lasting rearrangement of the film.", "r²SCAN, whole hole": 539.27, "r²SCAN, half a hole": 539.84, "LAK, whole hole": 539.3}, {"member": "cell 3, site 121, O 81 (In3)", "r²SCAN, whole hole": 538.88, "r²SCAN, half a hole": 539.47, "LAK, whole hole": 538.82}, {"member": "cell 3, site 135, O 109 (In2Zn)", "note": "Its form lies over another that a wider search found at its site.", "r²SCAN, whole hole": 539.18, "r²SCAN, half a hole": 539.8, "LAK, whole hole": 539.2}, {"r²SCAN, whole hole": 539.2, "r²SCAN, half a hole": 539.9, "LAK, whole hole": 539.23}, {"member": "cell 3, site 74, O 91 (InGaZn)", "r²SCAN, whole hole": 539.25, "r²SCAN, half a hole": 539.95, "LAK, whole hole": 539.22}, {"member": "cell 4, site 109, O 127 (InZn2)", "note": "Its form leaves a lasting rearrangement of the film.", "r²SCAN, whole hole": 539.49, "r²SCAN, half a hole": 540.19, "LAK, whole hole": 539.5}, {"member": "cell 4, site 117, O 118 (Zn3)", "note": "Its form leaves a lasting rearrangement of the film.", "r²SCAN, whole hole": 539.51, "r²SCAN, half a hole": 540.24, "LAK, whole hole": 539.45}, {"member": "cell 4, site 155, O 155 (In2Zn)", "r²SCAN, whole hole": 539.07, "r²SCAN, half a hole": 539.59, "LAK, whole hole": 539.09}, {"member": "cell 4, site 84, O 120 (InZn2)", "note": "Its form leaves a lasting rearrangement of the film.", "r²SCAN, whole hole": 539.7, "r²SCAN, half a hole": 540.3, "LAK, whole hole": 539.73}, {"member": "cell 5, site 106, O 147 (InGaZn)", "note": "Its form lies over another that a wider search found at its site.", "r²SCAN, whole hole": 539.15, "r²SCAN, half a hole": 539.92, "LAK, whole hole": 539.11}, {"member": "cell 5, site 106, from a later search, O 147 (InZn)", "note": "Its form leaves a lasting rearrangement of the film.", "r²SCAN, whole hole": 539.54, "r²SCAN, half a hole": 540.22, "LAK, whole hole": 539.52}, {"member": "cell 5, site 154, O 141 (InGaZn)", "note": "Its form leaves a lasting rearrangement of the film.", "r²SCAN, whole hole": 539.64, "r²SCAN, half a hole": 540.35, "LAK, whole hole": 539.62}, {"member": "cell 5, site 73, O 117 (In2Zn)", "note": "Its form leaves a lasting rearrangement of the film.", "r²SCAN, whole hole": 539.24, "r²SCAN, half a hole": 540.01, "LAK, whole hole": 539.19}, {"member": "cell 5, site 88, O 127 (In2Zn)", "r²SCAN, whole hole": 539.09, "r²SCAN, half a hole": 539.75, "LAK, whole hole": 539.06}, {"member": "cell 6, site 119, O 141 (InZn2)", "r²SCAN, whole hole": 539.48, "r²SCAN, half a hole": 540.06, "LAK, whole hole": 539.51}, {"note": "Its form leaves a lasting rearrangement of the film.", "r²SCAN, whole hole": 539.05, "r²SCAN, half a hole": 539.7, "LAK, whole hole": 539.0}, {"member": "cell 6, site 136, O 74 (In3)", "r²SCAN, whole hole": 539.24, "r²SCAN, half a hole": 539.86, "LAK, whole hole": 539.26}, {"member": "cell 6, site 148, O 84 (In3)", "note": "Its form leaves a lasting rearrangement of the film.", "r²SCAN, whole hole": 539.59, "r²SCAN, half a hole": 540.18, "LAK, whole hole": 539.6}, {"note": "Its form leaves a lasting rearrangement of the film."}, {"member": "cell 7, site 161, O 94 (InZn2)", "note": "Its form leaves a lasting rearrangement of the film.", "r²SCAN, whole hole": 539.19, "r²SCAN, half a hole": 539.83, "LAK, whole hole": 539.17}, {"member": "cell 7, site 72, O 154 (InGaZn)", "r²SCAN, whole hole": 539.51, "r²SCAN, half a hole": 540.12, "LAK, whole hole": 539.54}, {"member": "cell 7, site 80, O 143 (Zn3)", "r²SCAN, whole hole": 539.18, "r²SCAN, half a hole": 539.86, "LAK, whole hole": 539.19}]}, {"quantity": "the change from the perfect film in the edge of a hydroxyl's O at charge +1, in eV", "methods_and_checks": ["Plane-wave PAW DFT in VASP 6.6.1, with the potentials In_d, Ga_d_GW, Zn, O and H, at 450 eV, in a periodic amorphous cell of about 72 metal atoms, made self-consistent at the one k-point (¼, ¼, ¼). Each run begins with a rough one in PBEsol, which in a charged cell gives a BRMIX warning, as it starts from neutral atoms. Every run is a single point at a structure that r²SCAN relaxed in our DFT code, in a cell that a learned potential had quenched. A defect's structure is a minimum from a search about one site. It needn't be the lowest there, nor its charge the stable one. The cell has one defect for about 100 O, and a uniform background cancels any charge. Its O are matched to the perfect film's by the least movement, which also names any vacant site, and a distance from the defect is from the nearest of that site and its H. The O K edge is the absorption of X-rays by one O's 1s electron, in the dipole approximation, as the mean of three polarisations. The cell is made self-consistent, without spin, with a whole 1s electron or half of one taken from that O and from the cell, in the meta-GGA r²SCAN or LAK. With that density held, the empty levels are found at four special k-points. A line's energy is its level, plus the cost in total energy of the whole hole in the same functional, plus one constant for each method, which puts crystalline ZnO's highest peak at 537.6 eV, the median of seven published spectra, which span 1.1 eV. Lines are Gaussians, 1 eV wide at half height, and there are no vibrations or excitations of a second electron. Everything is for 528 to 548 eV. The edge is where the cross-section first reaches 0.25 Mb, the mean energy is weighted by it, and a peak is a maximum that stands out by 3% of the highest. An initial-state shift is the depth of r²SCAN's 1s level with no hole, less the mean in the perfect cell. For that, the levels of the half of the atoms that lie furthest from the defect are aligned with the perfect cell's. The O is the hydroxyl's, or at a vacancy the one within 4 Å whose level the vacancy changes most, up or down. It's compared with the O at the same site of the perfect film. A film's spectrum would be the mean over all its O. The initial-state shifts aren't corrected for the charged defect's periodic images or background. In, Ga and Zn count as bonded to O within 2.65, 2.35 and 2.5 Å, and to H within 2.45, 2.2 and 2.25, and H to O within 1.3. At three sites in r²SCAN with a whole hole, a 3×3×3 mesh in place of the four k-points changed the cross-section by 1% on average, and moved the edge and peaks by at most 0.1 eV, though a faint peak can come or go. No larger cell was tried, and no second code has repeated a spectrum. Six measured peaks of crystalline β-Ga₂O₃, In₂O₃ and Mg(OH)₂ were compared with our nearest ones. On the scale that we had fixed beforehand, from the highest peaks of ZnO and MgO, r²SCAN's with a whole hole were 1.0 eV off on average, or 30% of the peaks' spacing, which misses our bar of 15%. That matched different peaks of MgO, so after seeing the spectra we set the scale here on ZnO alone. On it the miss is 0.5 eV (15%) with a whole hole in either functional, which is no fresh test. Half a hole does as well on the oxides, but gives no separate first peak in the hydroxide. The heights weren't checked, and we found no measured spectrum of a film like these or of a defect."], "members": [{"member": "cell 1, site 112, O 158 (InGa)", "r²SCAN, whole hole": 1.77, "r²SCAN, half a hole": 1.87, "LAK, whole hole": 1.91}, {"member": "cell 1, site 117, O 119 (In2Zn)", "r²SCAN, whole hole": 1.94, "r²SCAN, half a hole": 2.1, "LAK, whole hole": 2.07}, {"member": "cell 1, site 143, O 99 (Zn3)", "r²SCAN, whole hole": 1.94, "r²SCAN, half a hole": 2.17, "LAK, whole hole": 1.98}, {"member": "cell 1, site 152, O 129 (InGaZn)", "note": "Its form lies over another that a wider search found at its site.", "r²SCAN, whole hole": 1.59, "r²SCAN, half a hole": 1.82, "LAK, whole hole": 1.66}, {"r²SCAN, whole hole": 1.85, "r²SCAN, half a hole": 2.52, "LAK, whole hole": 1.81}, {"member": "cell 2, site 127, O 72 (In2Zn)", "r²SCAN, whole hole": 1.57, "r²SCAN, half a hole": 1.63, "LAK, whole hole": 1.7}, {"member": "cell 2, site 155, O 133 (Zn3)", "r²SCAN, whole hole": 2.54, "r²SCAN, half a hole": 2.87, "LAK, whole hole": 2.64}, {"member": "cell 2, site 161, O 131 (In2Zn)", "note": "Its form leaves a lasting rearrangement of the film.", "r²SCAN, whole hole": 1.73, "r²SCAN, half a hole": 1.83, "LAK, whole hole": 1.84}, {"member": "cell 3, site 121, O 81 (In3)", "r²SCAN, whole hole": 2.16, "r²SCAN, half a hole": 2.25, "LAK, whole hole": 2.28}, {"member": "cell 3, site 135, O 109 (In2Zn)", "note": "Its form lies over another that a wider search found at its site.", "r²SCAN, whole hole": 1.88, "r²SCAN, half a hole": 2.01, "LAK, whole hole": 2.01}, {"r²SCAN, whole hole": 1.32, "r²SCAN, half a hole": 1.52, "LAK, whole hole": 1.43}, {"member": "cell 3, site 74, O 91 (InGaZn)", "r²SCAN, whole hole": 1.77, "r²SCAN, half a hole": 2.0, "LAK, whole hole": 1.79}, {"member": "cell 4, site 109, O 127 (InZn2)", "note": "Its form leaves a lasting rearrangement of the film.", "r²SCAN, whole hole": 2.15, "r²SCAN, half a hole": 2.37, "LAK, whole hole": 2.32}, {"member": "cell 4, site 117, O 118 (Zn3)", "note": "Its form leaves a lasting rearrangement of the film.", "r²SCAN, whole hole": 2.14, "r²SCAN, half a hole": 2.49, "LAK, whole hole": 2.25}, {"member": "cell 4, site 155, O 155 (In2Zn)", "r²SCAN, whole hole": 1.81, "r²SCAN, half a hole": 1.89, "LAK, whole hole": 1.96}, {"member": "cell 4, site 84, O 120 (InZn2)", "note": "Its form leaves a lasting rearrangement of the film.", "r²SCAN, whole hole": 2.11, "r²SCAN, half a hole": 2.35, "LAK, whole hole": 2.26}, {"member": "cell 5, site 106, O 147 (InGaZn)", "note": "Its form lies over another that a wider search found at its site.", "r²SCAN, whole hole": 1.46, "r²SCAN, half a hole": 1.81, "LAK, whole hole": 1.45}, {"member": "cell 5, site 106, from a later search, O 147 (InZn)", "note": "Its form leaves a lasting rearrangement of the film.", "r²SCAN, whole hole": 1.03, "r²SCAN, half a hole": 1.07, "LAK, whole hole": 1.15}, {"member": "cell 5, site 154, O 141 (InGaZn)", "note": "Its form leaves a lasting rearrangement of the film.", "r²SCAN, whole hole": 1.5, "r²SCAN, half a hole": 1.86, "LAK, whole hole": 1.5}, {"member": "cell 5, site 73, O 117 (In2Zn)", "note": "Its form leaves a lasting rearrangement of the film.", "r²SCAN, whole hole": 1.74, "r²SCAN, half a hole": 2.09, "LAK, whole hole": 1.7}, {"member": "cell 5, site 88, O 127 (In2Zn)", "r²SCAN, whole hole": 1.7, "r²SCAN, half a hole": 1.81, "LAK, whole hole": 1.78}, {"member": "cell 6, site 119, O 141 (InZn2)", "r²SCAN, whole hole": 1.11, "r²SCAN, half a hole": 1.17, "LAK, whole hole": 1.22}, {"note": "Its form leaves a lasting rearrangement of the film.", "r²SCAN, whole hole": 1.55, "r²SCAN, half a hole": 1.85, "LAK, whole hole": 1.61}, {"member": "cell 6, site 136, O 74 (In3)", "r²SCAN, whole hole": 2.13, "r²SCAN, half a hole": 2.37, "LAK, whole hole": 2.23}, {"member": "cell 6, site 148, O 84 (In3)", "note": "Its form leaves a lasting rearrangement of the film.", "r²SCAN, whole hole": 1.93, "r²SCAN, half a hole": 1.92, "LAK, whole hole": 2.09}, {"note": "Its form leaves a lasting rearrangement of the film."}, {"member": "cell 7, site 161, O 94 (InZn2)", "note": "Its form leaves a lasting rearrangement of the film.", "r²SCAN, whole hole": 1.87, "r²SCAN, half a hole": 1.97, "LAK, whole hole": 2.01}, {"member": "cell 7, site 72, O 154 (InGaZn)", "r²SCAN, whole hole": 1.72, "r²SCAN, half a hole": 1.8, "LAK, whole hole": 1.82}, {"member": "cell 7, site 80, O 143 (Zn3)", "r²SCAN, whole hole": 1.86, "r²SCAN, half a hole": 2.0, "LAK, whole hole": 1.98}]}, {"quantity": "the change from the perfect film in the mean energy of a hydroxyl's O at charge +1, in eV", "methods_and_checks": ["Plane-wave PAW DFT in VASP 6.6.1, with the potentials In_d, Ga_d_GW, Zn, O and H, at 450 eV, in a periodic amorphous cell of about 72 metal atoms, made self-consistent at the one k-point (¼, ¼, ¼). Each run begins with a rough one in PBEsol, which in a charged cell gives a BRMIX warning, as it starts from neutral atoms. Every run is a single point at a structure that r²SCAN relaxed in our DFT code, in a cell that a learned potential had quenched. A defect's structure is a minimum from a search about one site. It needn't be the lowest there, nor its charge the stable one. The cell has one defect for about 100 O, and a uniform background cancels any charge. Its O are matched to the perfect film's by the least movement, which also names any vacant site, and a distance from the defect is from the nearest of that site and its H. The O K edge is the absorption of X-rays by one O's 1s electron, in the dipole approximation, as the mean of three polarisations. The cell is made self-consistent, without spin, with a whole 1s electron or half of one taken from that O and from the cell, in the meta-GGA r²SCAN or LAK. With that density held, the empty levels are found at four special k-points. A line's energy is its level, plus the cost in total energy of the whole hole in the same functional, plus one constant for each method, which puts crystalline ZnO's highest peak at 537.6 eV, the median of seven published spectra, which span 1.1 eV. Lines are Gaussians, 1 eV wide at half height, and there are no vibrations or excitations of a second electron. Everything is for 528 to 548 eV. The edge is where the cross-section first reaches 0.25 Mb, the mean energy is weighted by it, and a peak is a maximum that stands out by 3% of the highest. An initial-state shift is the depth of r²SCAN's 1s level with no hole, less the mean in the perfect cell. For that, the levels of the half of the atoms that lie furthest from the defect are aligned with the perfect cell's. The O is the hydroxyl's, or at a vacancy the one within 4 Å whose level the vacancy changes most, up or down. It's compared with the O at the same site of the perfect film. A film's spectrum would be the mean over all its O. The initial-state shifts aren't corrected for the charged defect's periodic images or background. In, Ga and Zn count as bonded to O within 2.65, 2.35 and 2.5 Å, and to H within 2.45, 2.2 and 2.25, and H to O within 1.3. At three sites in r²SCAN with a whole hole, a 3×3×3 mesh in place of the four k-points changed the cross-section by 1% on average, and moved the edge and peaks by at most 0.1 eV, though a faint peak can come or go. No larger cell was tried, and no second code has repeated a spectrum. Six measured peaks of crystalline β-Ga₂O₃, In₂O₃ and Mg(OH)₂ were compared with our nearest ones. On the scale that we had fixed beforehand, from the highest peaks of ZnO and MgO, r²SCAN's with a whole hole were 1.0 eV off on average, or 30% of the peaks' spacing, which misses our bar of 15%. That matched different peaks of MgO, so after seeing the spectra we set the scale here on ZnO alone. On it the miss is 0.5 eV (15%) with a whole hole in either functional, which is no fresh test. Half a hole does as well on the oxides, but gives no separate first peak in the hydroxide. The heights weren't checked, and we found no measured spectrum of a film like these or of a defect."], "members": [{"member": "cell 1, site 112, O 158 (InGa)", "r²SCAN, whole hole": 1.02, "r²SCAN, half a hole": 1.46, "LAK, whole hole": 1.07}, {"member": "cell 1, site 117, O 119 (In2Zn)", "r²SCAN, whole hole": 1.09, "r²SCAN, half a hole": 1.64, "LAK, whole hole": 1.14}, {"member": "cell 1, site 143, O 99 (Zn3)", "r²SCAN, whole hole": 1.11, "r²SCAN, half a hole": 1.54, "LAK, whole hole": 1.14}, {"member": "cell 1, site 152, O 129 (InGaZn)", "note": "Its form lies over another that a wider search found at its site.", "r²SCAN, whole hole": 0.99, "r²SCAN, half a hole": 1.48, "LAK, whole hole": 1.01}, {"r²SCAN, whole hole": 1.03, "r²SCAN, half a hole": 1.53, "LAK, whole hole": 1.03}, {"member": "cell 2, site 127, O 72 (In2Zn)", "r²SCAN, whole hole": 1.4, "r²SCAN, half a hole": 1.77, "LAK, whole hole": 1.43}, {"member": "cell 2, site 155, O 133 (Zn3)", "r²SCAN, whole hole": 0.99, "r²SCAN, half a hole": 1.6, "LAK, whole hole": 1.01}, {"member": "cell 2, site 161, O 131 (In2Zn)", "note": "Its form leaves a lasting rearrangement of the film.", "r²SCAN, whole hole": 1.24, "r²SCAN, half a hole": 1.69, "LAK, whole hole": 1.26}, {"member": "cell 3, site 121, O 81 (In3)", "r²SCAN, whole hole": 0.88, "r²SCAN, half a hole": 1.4, "LAK, whole hole": 0.89}, {"member": "cell 3, site 135, O 109 (In2Zn)", "note": "Its form lies over another that a wider search found at its site.", "r²SCAN, whole hole": 0.88, "r²SCAN, half a hole": 1.33, "LAK, whole hole": 0.91}, {"r²SCAN, whole hole": 0.39, "r²SCAN, half a hole": 0.72, "LAK, whole hole": 0.44}, {"member": "cell 3, site 74, O 91 (InGaZn)", "r²SCAN, whole hole": 0.75, "r²SCAN, half a hole": 1.2, "LAK, whole hole": 0.75}, {"member": "cell 4, site 109, O 127 (InZn2)", "note": "Its form leaves a lasting rearrangement of the film.", "r²SCAN, whole hole": 0.98, "r²SCAN, half a hole": 1.55, "LAK, whole hole": 1.02}, {"member": "cell 4, site 117, O 118 (Zn3)", "note": "Its form leaves a lasting rearrangement of the film.", "r²SCAN, whole hole": 0.77, "r²SCAN, half a hole": 1.23, "LAK, whole hole": 0.8}, {"member": "cell 4, site 155, O 155 (In2Zn)", "r²SCAN, whole hole": 1.03, "r²SCAN, half a hole": 1.48, "LAK, whole hole": 1.08}, {"member": "cell 4, site 84, O 120 (InZn2)", "note": "Its form leaves a lasting rearrangement of the film.", "r²SCAN, whole hole": 1.29, "r²SCAN, half a hole": 1.84, "LAK, whole hole": 1.35}, {"member": "cell 5, site 106, O 147 (InGaZn)", "note": "Its form lies over another that a wider search found at its site.", "r²SCAN, whole hole": 0.52, "r²SCAN, half a hole": 0.97, "LAK, whole hole": 0.53}, {"member": "cell 5, site 106, from a later search, O 147 (InZn)", "note": "Its form leaves a lasting rearrangement of the film.", "r²SCAN, whole hole": 0.91, "r²SCAN, half a hole": 1.27, "LAK, whole hole": 0.93}, {"member": "cell 5, site 154, O 141 (InGaZn)", "note": "Its form leaves a lasting rearrangement of the film.", "r²SCAN, whole hole": 0.96, "r²SCAN, half a hole": 1.41, "LAK, whole hole": 0.97}, {"member": "cell 5, site 73, O 117 (In2Zn)", "note": "Its form leaves a lasting rearrangement of the film.", "r²SCAN, whole hole": 1.14, "r²SCAN, half a hole": 1.69, "LAK, whole hole": 1.12}, {"member": "cell 5, site 88, O 127 (In2Zn)", "r²SCAN, whole hole": 0.64, "r²SCAN, half a hole": 1.16, "LAK, whole hole": 0.63}, {"member": "cell 6, site 119, O 141 (InZn2)", "r²SCAN, whole hole": 1.23, "r²SCAN, half a hole": 1.54, "LAK, whole hole": 1.27}, {"note": "Its form leaves a lasting rearrangement of the film.", "r²SCAN, whole hole": 0.62, "r²SCAN, half a hole": 1.11, "LAK, whole hole": 0.61}, {"member": "cell 6, site 136, O 74 (In3)", "r²SCAN, whole hole": 1.26, "r²SCAN, half a hole": 1.76, "LAK, whole hole": 1.27}, {"member": "cell 6, site 148, O 84 (In3)", "note": "Its form leaves a lasting rearrangement of the film.", "r²SCAN, whole hole": 1.17, "r²SCAN, half a hole": 1.62, "LAK, whole hole": 1.2}, {"note": "Its form leaves a lasting rearrangement of the film."}, {"member": "cell 7, site 161, O 94 (InZn2)", "note": "Its form leaves a lasting rearrangement of the film.", "r²SCAN, whole hole": 1.17, "r²SCAN, half a hole": 1.61, "LAK, whole hole": 1.23}, {"member": "cell 7, site 72, O 154 (InGaZn)", "r²SCAN, whole hole": 0.82, "LAK, whole hole": 0.87}, {"member": "cell 7, site 80, O 143 (Zn3)", "r²SCAN, half a hole": 1.33, "LAK, whole hole": 0.87}]}]}